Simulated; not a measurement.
{"formula": "PtAg3Au4", "space_group": "Immm", "property": "optical response and colour of a metal", "method": {"name": "r²SCAN", "program": "dft", "known_error": "In our tests on 21 metals, its reflectance near 633 nm missed the measured one by 4 percentage points in the median, but by 19 to 28 in copper, TiN and AuAl₂, and in an earlier test by 38 in VN."}, "notes": ["The spectrum is that of independent particles, without local fields or spin–orbit coupling. The free electrons' damping isn't calculated, but taken as 0.1 eV. The transitions between bands are smeared by 0.1 eV, and their lifetimes, which would smooth peaks and dips, are left out.", "A reflectance is a flat surface's at normal incidence, and the colour is that of its mirror reflection in daylight. They and ε are means over polarisations. The film is free-standing and has that mean ε, and the sunlight is AM1.5G. The sphere is far smaller than the wavelength, and a value for a range is a mean over photon energy.", "r²SCAN puts the filled d bands of Ag and Au too high, so any transitions from them begin too low, in a true metal by some tenths of an eV.", "The lowest plasmon is taken as the first energy at which ε₁ rises through zero with an ε₂ under 2, or under 5 if that zero is sharp."], "structure": {"cell": {"a": 2.946, "b": 4.821, "c": 19.46}, "sites": [["Pt", "2a", 0, 0, 0], ["Ag", "2c", 0.5, 0.5, 0], ["Ag", "4i", 0, 0, 0.2432], ["Au", "4j", 0.5, 0, 0.1196], ["Au", "4j", 0.5, 0, 0.3694]], "relaxed_in": "r²SCAN", "starting_structure": "a calculated one from the Alexandria database"}, "values": {"unscreened_plasma_energy_of_free_electrons_eV": 6.95, "least_unscreened_plasma_energy_over_polarisations_eV": 6.14, "polarisation_of_plasmon_and_onset": "along a", "lowest_plasmon_eV": null, "interband_onset_eV": null, "reflectance_percent": {"450 nm": 56, "550 nm": 66, "633 nm": 72, "650 nm": 73}, "permittivity_at_633_nm": {"ε1": -12, "ε2": 11}, "interband_ε2": {"0.5 eV": 62, "0.75 eV": 49, "1 eV": 25, "1.25 eV": 15, "1.5 eV": 12, "2 eV": 9.8, "3 eV": 6.3, "5 eV": 4.7}, "plasmonic_quality_−ε1/ε2_at_633_nm": 1.1, "colour_CIELAB": {"L*": 85, "a*": 0, "b*": 9, "C*": 9}, "sunlight_absorbed_by_an_opaque_piece_percent": 25, "daylight_through_a_10_nm_film_percent": 37, "width_of_hyperbolic_range_eV": 0.0, "absorption_of_a_small_sphere_in_water_um2_per_um3": {"400 to 700 nm": 29, "700 to 1350 nm": 3.1}, "mean_interband_ε2_from_800_to_2500_nm": 31}, "ground_state": {"method": "r²SCAN", "program": "dft", "energy_above_hull_meV_per_atom": 60, "magnetic_order": "none"}, "notes_on_the_results": {"notes": ["The free electrons' plasma energy is 6.95 eV (7.5 along a, 7.2 along b and 6.1 along c). The plasmon is given for light polarised along a, where the crystal conducts best. That polarisation's ε₁ first rises through zero at 5.09 eV, but with an ε₂ of 4.4 that is too damped to count as a plasmon. With such a loss a zero counts only if its width is under a fifth of its energy, and this one's width is more than that energy. That polarisation has no plasmon up to 24 eV.", "For light polarised along a, the ε₂ of the transitions between bands is already over 1 at 0.3 eV, the lowest energy that is looked at, so no onset is given.", "At 633 nm, depending on the polarisation, it reflects 74% along a, 70% along b and 72% along c, a contrast of 5 points by the unrounded values.", "The absorption of a small sphere of it in water has no strong, clear peak between 0.5 and 5 eV, but rises to 78 μm² per μm³ by 5 eV. The sphere's plasmon needs ε₁ near −3.5 and a small ε₂.", "From 5.09 eV to 5.75 eV, ε₁ is negative for one polarisation and positive for another. But to count as hyperbolic it has to be larger in size than ε₂ in both, and no such range is 0.05 eV wide. Within that stretch it comes nearest at 5.56 eV, where ε is 0.27 + 4.2i along a, 0.11 + 4.3i along b and −0.25 + 4.1i along c."]}, "run_times": {"this_property": ["r²SCAN single point with independent-particle optics (8 atoms, 405 k-points, 126 bands, k·p interpolation between the k-points): 2.7 min on 4 vCPUs (Intel Xeon)."]}}